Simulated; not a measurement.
{"formula": "Y2VO5", "space_group": "C2/c", "property": "barrier to an ion's migration", "of": {"ion": "O", "charge": -2, "mechanism": "vacancy", "path": "the easiest"}, "method": {"name": "r²SCAN+U (U = 1 eV on V) in a supercell, on paths from nudged elastic bands in the learned potential PET-OMat", "program": "The DFT code, with UPET 0.3.1 and ASE 3.30 for the paths", "known_error": "For doubly charged ions in magnets we have compared only two barriers with measurements, and r²SCAN+U was within the measured range for Co in CoO, and 0.4 eV above it for Ni in NiO, where half of that came from a saddle that ended in a higher electronic state."}, "notes": ["The search ran in the learned potential PET-OMat, in a supercell of 96 atoms that repeats every 10.3 Å, with the crystal's lattice held. The vacancy is made by removing O²⁻, against a uniform background charge.", "The remaining notes are on the crystal's structure and ground state.", "r²SCAN+U can choose the wrong magnetic order, or give one to a crystal that really has none.", "A U can give moments to a compound with one d electron that really has none, as it does the metal SrVO₃, and VO₂, whose ions really pair."], "caution": "Some of these results are doubtful; see the notes after them.", "values": {"barrier_eV": null}, "structure": {"cell": {"a": 15.083, "b": 6.828, "c": 10.261, "beta": 121.76}, "sites": [["Y", "8f", 0.0326, 0.2396, 0.4558], ["Y", "8f", 0.1339, 0.1418, 0.8328], ["V", "8f", 0.1856, 0.4037, 0.3102], ["O", "8f", 0.0202, 0.1036, 0.903], ["O", "8f", 0.0781, 0.515, 0.1473], ["O", "8f", 0.1115, 0.191, 0.3084], ["O", "8f", 0.194, 0.1595, 0.6675], ["O", "8f", 0.2064, 0.4299, 0.9577]], "relaxed_in": "r²SCAN+U (U = 1 eV on V)", "starting_structure": "a calculated one from the Materials Project"}, "ground_state": {"method": "r²SCAN+U", "program": "dft", "energy_above_hull_meV_per_atom": 68, "magnetic_order": "ferromagnetic", "kind_of_order_is_decided_in_this_method": false}, "notes_on_the_results": {"notes": ["Those differ slightly, which adds to the error of any difference between the runs, and can by itself fail a check.", "No barrier is given, since with the charge of O as a simple ion, the vacancy's supercell has no gap left, so either that isn't its charge or the supercell is too small.", "As the potential relaxes it in this supercell, without DFT, the vacancy is split, with one O between two empty sites, O2 and O4, that lie 2.77 Å apart (that O has 2 V at 2.06 to 2.13 Å and 2 Y at 2.32 Å). It is 0.12 eV higher at O2, 0.49 eV higher at O5, 0.91 eV higher at O3 and 1.05 eV higher at O1. A plain vacancy at O4 isn't stable. In r²SCAN+U, O2 is the lowest, and the split form on O2/O4 is 0.03 eV higher and O5 is 0.33 eV higher.", "Energies are counted from the vacancy's lowest form, and the potential's values, in the same supercell, are in brackets. Those values and all of the potential's other figures below come from structures that the potential relaxed and DFT didn't. The potential's figures are counted from its own lowest form, which it puts 0.13 eV below the one that is lowest in r²SCAN+U. The vacancy's hops calculated in r²SCAN+U are one from O2 to O5, of 2.75 Å, with its saddle at 0.36 eV (0.75); one from O2 to O5, in which 2 atoms move together, by 2.90 and 2.77 Å, at 0.38 eV (0.87).", "The potential's own energies, on structures that it relaxed and DFT didn't, give 0.86 eV in this supercell. Taken as they stand, DFT's give a path along b at 0.38 eV. That figure fails a check, so it may be far off, and doesn't count as a value.", "In the supercell the potential has 0.87 eV for the saddle that limits its own easiest path, and on the same structures, with no atom moved, a second potential, MACE-MPA-0, has 1.01 eV.", "The remaining notes are on the crystal's structure and ground state.", "The magnetic order is undecided, since the lowest states are too close to rank with confidence.", "The gap depends on the order: in r²SCAN+U and on the same k-points, another state, with opposed spins and no net moment, has a gap that is 0.10 eV wider."]}, "run_times": {"this_property": ["The learned potential PET-OMat, relaxations and nudged elastic bands for a vacancy's hops, then single points of the smaller cell in MACE-MPA-0 (95 atoms, at least 28 paths, minima and saddles relaxed again with 191 atoms): 46 min on 16 vCPUs (Intel Xeon).", "The learned potential PET-OMat, finite-difference Hessian to precondition DFT's steps, 5 runs (95 atoms): 54 to 84 s each on 4 vCPUs, summing to 5.8 min.", "r²SCAN+U single point, 36 runs (95 atoms, 1 k-point, spin-polarised, charged cell): 31 to 97 s each on 16 vCPUs (AMD EPYC), summing to 31 min.", "r²SCAN+U single point, 2 runs (95 atoms, 1 k-point, spin-polarised, charged cell): 3.0 to 3.2 min each on 16 vCPUs (AMD EPYC).", "Together these used 22 vCPU-hours."]}}